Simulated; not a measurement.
{"formula": "Mg2Pd3Zn6", "space_group": "P-1", "property": "optical response and colour of a metal", "method": {"name": "r²SCAN", "program": "dft", "known_error": "In our tests on 21 metals, its reflectance near 633 nm missed the measured one by 4 percentage points in the median, but by 19 to 28 in copper, TiN and AuAl₂, and in an earlier test by 38 in VN."}, "notes": ["The spectrum is that of independent particles, without local fields or spin–orbit coupling. The free electrons' damping isn't calculated, but taken as 0.1 eV. The transitions between bands are smeared by 0.1 eV, and their lifetimes, which would smooth peaks and dips, are left out.", "A reflectance is a flat surface's at normal incidence, and the colour is that of its mirror reflection in daylight. They and ε are means over polarisations. The film is free-standing and has that mean ε, and the sunlight is AM1.5G. The sphere is far smaller than the wavelength, and a value for a range is a mean over photon energy.", "The lowest plasmon is taken as the first energy at which ε₁ rises through zero with an ε₂ under 2, or under 5 if that zero is sharp. The strongest peak of energy loss can lie far higher. Over 8 eV ε₁ often grazes zero, so the plasmon can be many eV wide, and another zero could have counted. Its energy hasn't been tested against measurement."], "values": {"unscreened_plasma_energy_of_free_electrons_eV": 6.26, "least_unscreened_plasma_energy_over_polarisations_eV": 5.24, "polarisation_of_plasmon_and_onset": "in the direction in which the crystal conducts best", "lowest_plasmon_eV": 12.54, "interband_onset_eV": null, "reflectance_percent": {"450 nm": 57, "550 nm": 62, "633 nm": 68, "650 nm": 69}, "permittivity_at_633_nm": {"ε1": -11, "ε2": 15}, "interband_ε2": {"0.5 eV": 82, "0.75 eV": 48, "1 eV": 34, "1.25 eV": 27, "1.5 eV": 21, "2 eV": 14, "3 eV": 11, "5 eV": 5.6}, "plasmonic_quality_−ε1/ε2_at_633_nm": 0.74, "colour_CIELAB": {"L*": 83, "a*": 3, "b*": 5, "C*": 6}, "sunlight_absorbed_by_an_opaque_piece_percent": 29, "daylight_through_a_10_nm_film_percent": 29, "width_of_hyperbolic_range_eV": 0.0, "absorption_of_a_small_sphere_in_water_um2_per_um3": {"400 to 700 nm": 19, "700 to 1350 nm": 3.5}, "mean_interband_ε2_from_800_to_2500_nm": 39}, "structure": {"cell": {"a": 4.658, "b": 4.935, "c": 7.311, "alpha": 86.74, "beta": 83.85, "gamma": 76.38}, "sites": [["Mg", "2i", 0.449, 0.0902, 0.1936], ["Pd", "1a", 0, 0, 0], ["Pd", "2i", 0.3235, 0.29, 0.5466], ["Zn", "2i", 0.1202, 0.8186, 0.6192], ["Zn", "2i", 0.1947, 0.649, 0.2696], ["Zn", "2i", 0.2499, 0.4686, 0.9007]], "relaxed_in": "r²SCAN", "starting_structure": "a calculated one from the Alexandria database"}, "ground_state": {"method": "r²SCAN", "program": "dft", "energy_above_hull_meV_per_atom": 57, "magnetic_order": "none"}, "notes_on_the_results": {"notes": ["The free electrons' plasma energy is 6.26 eV (6.9 at 40° from a, 6.5 at 37° from c and 5.2 at 10° from b). The plasmon is given for light polarised in the direction in which the crystal conducts best. With the transitions between bands, the lowest plasmon lies at 12.54 eV, where that polarisation's ε₁ rises through zero and ε₂, with the free electrons' part, is 1.4.", "For light polarised in the direction in which the crystal conducts best, the ε₂ of the transitions between bands is already over 1 at 0.3 eV, the lowest energy that is looked at, so no onset is given. A clear window, in which it stays under 1 just above the plasmon, is looked for only where the plasmon lies under 5 eV.", "At 633 nm, depending on the polarisation, the reflectance runs from 63 to 71%, a contrast of 9 points by the unrounded values.", "The absorption of a small sphere of it in water has no strong, clear peak between 0.5 and 5 eV, but rises to 96 μm² per μm³ by 5 eV. The sphere's plasmon needs ε₁ near −3.5 and a small ε₂."]}, "run_times": {"this_property": ["r²SCAN single point with independent-particle optics (11 atoms, 400 k-points, 200-point k-mesh for the optics, 140 bands, k·p interpolation between the k-points): 71 s on 16 vCPUs (AMD EPYC)."]}}